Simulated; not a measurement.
{"formula": "C12H19N3O4", "space_group": "Pc", "property": "effective masses", "method": {"name": "r²SCAN+rVV10 without spin–orbit coupling or phonons, as the bare bands' conductivity masses, averaged over each edge's carriers at 300 K", "program": "The DFT code and BoltzTraP2 26.3.1"}, "notes": ["A carrier's mass is the harmonic mean over directions.", "The distance to the next band is the least at one k-point, among the states within 0.1 eV of the edge.", "A density-of-states mass gives the effective density of states at 300 K, and can lie under the conductivity mass where a band isn't parabolic.", "Values are capped at 50 mₑ. A heavier mass is only rough, and the interpolation's noise can make it far too light.", "Coordinates of k are in the reciprocal axes of the conventional cell.", "The remaining notes are on the crystal's structure and ground state.", "In a crystal of molecules, the gap in r²SCAN+rVV10 was typically 35 to 45% narrower than by G₀W₀ in our tests."], "caution": "Some of these results are doubtful; see the notes after them.", "structure": {"cell": {"a": 4.715, "b": 12.464, "c": 11.231, "beta": 99.24}, "sites": [["C", "2a", 0, 0.0131, 0], ["C", "2a", 0.0724, 0.2266, 0.9379], ["C", "2a", 0.1666, 0.0399, 0.9121], ["C", "2a", 0.1453, 0.4643, 0.6022], ["C", "2a", 0.2055, 0.1474, 0.8827], ["C", "2a", 0.3059, 0.3677, 0.565], ["C", "2a", 0.5303, 0.3196, 0.663], ["C", "2a", 0.5796, 0.2708, 0.165], ["C", "2a", 0.6361, 0.2112, 0.6258], ["C", "2a", 0.7123, 0.3018, 0.2925], ["C", "2a", 0.8705, 0.0922, 0.0577], ["C", "2a", 0.8997, 0.2014, 0.0267], ["H", "2a", 0.0985, 0.3102, 0.9146], ["H", "2a", 0.1461, 0.3069, 0.5301], ["H", "2a", 0.3391, 0.1657, 0.8157], ["H", "2a", 0.4382, 0.3122, 0.746], ["H", "2a", 0.391, 0.3212, 0.137], ["H", "2a", 0.4052, 0.3928, 0.4876], ["H", "2a", 0.461, 0.1529, 0.6095], ["H", "2a", 0.5032, 0.1885, 0.1666], ["H", "2a", 0.5609, 0.2814, 0.3526], ["H", "2a", 0.5868, 0.4609, 0.267], ["H", "2a", 0.7113, 0.375, 0.684], ["H", "2a", 0.8017, 0.1782, 0.6951], ["H", "2a", 0.7467, 0.0696, 0.1271], ["H", "2a", 0.7244, 0.2182, 0.5419], ["H", "2a", 0.8184, 0.359, 0.0538], ["H", "2a", 0.8363, 0.4435, 0.3918], ["H", "2a", 0.9122, 0.2583, 0.3213], ["H", "2a", 0.9384, 0.4409, 0.2555], ["H", "2a", 0.9756, 0.0702, 0.5227], ["O", "2a", 0.2272, 0.4942, 0.2047], ["O", "2a", 0.2465, 0.1372, 0.3733], ["O", "2a", 0.4568, 0.0162, 0.2787], ["O", "2a", 0.9326, 0.4989, 0.5293], ["N", "2a", 0.297, 0.0419, 0.3514], ["N", "2a", 0.7717, 0.4189, 0.302], ["N", "2a", 0.7726, 0.2825, 0.0779]], "relaxed_in": "r²SCAN+rVV10", "starting_structure": "a measured one from the Crystallography Open Database"}, "values": {"electron_mass_mₑ": 14, "electron_masses_by_direction_mₑ": {"at 7° from the normal to the ab plane": 5.7, "at 7° from a": 22, "along b": "over 50"}, "electron_density_of_states_mass_mₑ": 9.2, "effective_density_of_conduction_states_at_300_K_per_cm3": 7e+20, "conduction_bottom_at": "Γ", "distance_to_the_next_conduction_band_eV": 0.0, "hole_mass_mₑ": 5.6, "hole_masses_by_direction_mₑ": {"at 3° from a": 2.0, "at 3° from the normal to the ab plane": 31, "along b": "over 50"}, "hole_density_of_states_mass_mₑ": 6.9, "effective_density_of_valence_states_at_300_K_per_cm3": 4.6e+20, "valence_top_at": "zone-boundary point k = (0.5, 0, 0)", "distance_to_the_next_valence_band_eV": 0.0}, "ground_state": {"method": "r²SCAN+rVV10", "program": "dft", "energy_above_hull_meV_per_atom": 209, "magnetic_order": "none"}, "notes_on_the_results": {"notes": ["Electrons, whose edge lies at Γ: 5.70 mₑ at 7° from the normal to the ab plane, 22.4 at 7° from a and over 1900 along b, with a harmonic mean of 13.6. Their density-of-states mass, with all bands and valleys, is 9.17 mₑ. At the edge's own wavevector, the next band lies 0.16 eV higher. Among the states within 0.1 eV of the edge, that vertical distance falls to zero.", "Holes, whose edge lies at the zone-boundary point k = (0.5, 0, 0): 1.98 mₑ at 3° from a, 30.9 at 3° from the normal to the ab plane and 2500 along b, with a harmonic mean of 5.59. Their density-of-states mass, with all bands and valleys, is 6.91 mₑ. At the edge's own wavevector, the next band lies 0.05 eV lower. Among the states within 0.1 eV of the edge, that vertical distance falls to zero.", "A check of the slopes at some points suggests that the interpolation makes the electrons about 12% too heavy.", "The remaining notes are on the crystal's structure and ground state.", "Its volume ends 5% smaller than in the measured structure from which it began. The calculation leaves out thermal and zero-point expansion."], "on_the_method": {"known_error": "We have no test on crystals of molecules or on bands as narrow as its electrons' and holes', whose masses depend strongly on the functional, and whose real carriers often hop as small polarons."}}, "run_times": {"this_property": ["r²SCAN+rVV10 single point with band energies, 5 runs (76 atoms, 20 k-points): from 32 s (bands at 80 k-points) to 6.6 min (bands at 320 k-points) on 16 vCPUs, summing to 13 min.", "BoltzTraP2, band interpolation and Boltzmann transport (76 atoms, 4 bands, 278 irreducible k-points): 5 s on 4 vCPUs (Intel Xeon).", "Together these used 3.3 vCPU-hours."]}}